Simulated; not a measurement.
{"formula": "Na2HoWO4(PO4)", "space_group": "Ibca", "property": "electric field gradients and quadrupole couplings", "method": {"name": "r²SCAN", "program": "our DFT code", "known_error": "In our tests on 74 crystals, 83 quadrupole couplings of various elements lay typically 10% from the measured ones, and within 25% four times in five, though small ones can be far off."}, "notes": ["The gradients are for atoms at rest. Vzz is the tensor's principal value of largest size. A coupling is the size of eQVzz/h, for the isotope's tabulated quadrupole moment Q (Stone, IAEA, INDC(NDS)-0833, 2021). A site's number counts its element's sites in the structure's order.", "Spin–orbit coupling is left out, which can move the gradients at and beside W. In our tests it moved some heavy elements' by next to nothing, and Bi's in Bi₂Se₃ by over half.", "We haven't compared a gradient at W with measurement, so the known error doesn't cover it.", "Any hyperfine field from the 4f moments of Ho is left out.", "The remaining notes are on the crystal's structure and ground state.", "Ho is calculated as trivalent, with its 4f electrons held in the core, so their moment and levels are left out. Its PAW file is pslibrary's, regenerated with an added f projector that was set by agreement with VASP.", "The gap in r²SCAN is usually too narrow, but the 4f levels that are left out, above all Pr's and Tb's, can really lie inside a wide gap, and make the real one narrower still.", "The ground state's values with spin–orbit coupling are our DFT code's without it, plus the changes that VASP finds in r²SCAN, since our DFT code can't add it with our PAW files that hold 4f electrons in the core."], "caution": "Some of these results are doubtful; see the notes after them.", "structure": {"cell": {"a": 6.85, "b": 12.046, "c": 17.971}, "sites": [["Na", "16f", 0.0064, 0.053, 0.1543], ["Ho", "8d", 0.25, 0.3211, 0], ["W", "8e", 0, 0.25, 0.3223], ["P", "8d", 0.25, 0.0682, 0], ["O", "16f", 0.0397, 0.1293, 0.7684], ["O", "16f", 0.0743, 0.1479, 0.0068], ["O", "16f", 0.2114, 0.227, 0.379], ["O", "16f", 0.2399, 0.0079, 0.5684]], "relaxed_in": "r²SCAN", "starting_structure": "a calculated one from the Materials Project"}, "values": {"sites": {"Na": {"Vzz_1e21_V_per_m2": -1.63, "asymmetry": 0.44, "Vzz_axis": "towards a neighbouring O", "isotope": "23Na", "quadrupole_coupling_size_MHz": 4.09, "highest_NQR_line_MHz": 2.11}, "Ho": {"Vzz_1e21_V_per_m2": null}, "W": {"Vzz_1e21_V_per_m2": -11.1, "asymmetry": 0.77}, "P": {"Vzz_1e21_V_per_m2": 1.44, "asymmetry": 0.15}, "O1": {"Vzz_1e21_V_per_m2": 1.17, "asymmetry": 0.27, "isotope": "17O", "quadrupole_coupling_size_MHz": 0.725, "highest_NQR_line_MHz": 0.214}, "O2": {"Vzz_1e21_V_per_m2": 8.17, "asymmetry": 0.16, "isotope": "17O", "quadrupole_coupling_size_MHz": 5.06, "highest_NQR_line_MHz": 1.51}, "O3": {"Vzz_1e21_V_per_m2": -2.41, "asymmetry": 0.94, "isotope": "17O", "quadrupole_coupling_size_MHz": 1.49, "highest_NQR_line_MHz": 0.397}, "O4": {"Vzz_1e21_V_per_m2": 7.52, "asymmetry": 0.18, "isotope": "17O", "quadrupole_coupling_size_MHz": 4.65, "highest_NQR_line_MHz": 1.39}}}, "ground_state": {"method": "r²SCAN", "program": "our DFT code", "energy_above_hull_meV_per_atom": 24, "magnetic_order_without_4f_moments": "none"}, "notes_on_the_results": {"notes": ["In 10²¹ V/m², Vzz comes out as −5.74 (asymmetry 0.68) at Ho. That isn't given as a value, since the 4f electrons are frozen as a round shell, which leaves out their own gradient.", "Where the asymmetry is near 1, Vzz's sign and axis say little."]}, "run_times": {"this_property": ["Our DFT code, r²SCAN single point with electric field gradients (52 atoms, 72 k-points): 30 s on 16 vCPUs (AMD EPYC)."]}}